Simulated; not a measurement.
{"property": "binding energies and charge levels of a defect pair", "host": "4H-SiC", "formula": "SiC", "space_group": "P6_3mc", "defect": "As on a site of Si next to P on a site of C", "symbol": "As_Si–P_C", "method": "The defects' values and the gaps are calculated by DFT, and not measured. The main ones are the hybrid HSE06's, with r²SCAN's beside them where those were obtained. The program is the DFT code, a plane-wave PAW code, at 420 eV, with one mean-value k-point in each supercell. In every functional the cell is held at r²SCAN's lattice, and the host's sites and the distances between them are r²SCAN's. At each charge r²SCAN relaxed many starts in the small cell (sites, bonds made or broken, spins and random moves), and the best of those in the main cell. HSE06 then relaxed the best few at the charges that might be stable, with further starts where a carrier might settle on one atom. In the main cell the lowest states' energies add r²SCAN's change from that k-point to a 2×2×2 mesh. Charged cells have Kumagai and Oba's correction (Phys. Rev. B 89, 195205), by our own code, with the static permittivity. Band edges are the perfect crystal's in the same functional, a hybrid's from a coarse mesh plus r²SCAN's change to a fine one, and they aren't shifted to the measured gap. As a check of the size, r²SCAN's lowest structures were relaxed again in the large cell. There is no spin–orbit coupling, dispersion term or vibrational energy. Each run's spin is collinear and fixed. Open shells with no net spin were tried only on dangling bonds in a covalent crystal, or where some moments had turned over by themselves. Holes on separate anions were mostly tried only with parallel spins, so their net spin is undecided.", "known_error": "Against 60 measured levels of pairs, most of them in Si and none a deep one in an oxide, this method's HSE06 missed by 0.09 eV on average and by at most 0.42, so close levels or spins may be in the wrong order, and 14 of the 60 came out metastable or at or beyond a band's edge. Against 18 measured binding energies HSE06 missed by 0.21 eV on average and by at most 0.74, nearly always binding too strongly. Other functionals' values weren't checked against measurements. Levels in wide-gap oxides and nitrides are probably less sure, since they move with the share of exact exchange. The large cell moved about 95% of r²SCAN's levels and bindings by 0.09 eV or less, though it tends to move a layered host's further. Searching 61 defects again, with three times the random moves, found a lower state in HSE06 for 5 of them, by 0.2 to 0.5 eV, and at 7 of 183 stable charges.", "definitions": "The two parts are nearest neighbours of their kinds of site, and an interstitial lies beside its partner or on an atom beside it. A binding energy is the separate parts' energy less the pair's, so it's positive where they attract. At a fixed charge the parts share it in the cheapest way that their counted states allow, which may leave a hole (h⁺) or an electron (e⁻) to the crystal. At a given Fermi level each has its own stable charge, and electrons come and go at that level. A neutral defect is the lowest of its neutral state and its charged ones with their carriers given to the crystal, at the band's edge or self-trapped. Each charge has the lowest sites, shape and spin that were found for it, so a level may join states on unlike sites. Levels are thermodynamic. Stable charges, structures and unlabelled values are HSE06's. A level at or just beyond an edge is of a localised state, and may lie inside the real gap, above all where HSE06's is too narrow. Another functional's values are for the same charges, from its own valence band, and may lie outside its own gap. They're left out where no such state was obtained in it, or its lowest isn't counted. A state isn't counted if a carrier has over 30% of its weight spread on the far half of the atoms, so shallow, hydrogen-like levels are missing, and such a donor or acceptor shows as charged across the gap. Nor is one in which the host breaks down at an extreme charge, by joining its anions with more holes than the parts bring or by further atoms leaving their sites, though most that have a milder charge's shape do count, as do most pairs with v_O at +2. Such states weren't searched in full. A state's energy is its cell's less the perfect cell's, with its electrons exchanged at the valence band's top and no reservoir for its atoms. Its nearest atoms are in Å from its middle. An atom's moment is the spin in its share of the cell, which can be a neighbour's dangling bond's. A small v is a vacancy.", "notes_with_values_in_HSE06_unless_they_name_another_method": ["Some of these results are doubtful; see the notes after them."], "band_gap_eV": {"HSE06": 3.14, "r2SCAN": 2.6}, "binding_energies": {"at_fixed_charge": [{"reaction": "As_Si(+1) + P_C(+1) → As_Si–P_C(+2)", "binding_eV": {"HSE06": -0.52, "r2SCAN": -0.5, "r2SCAN_in_the_large_cell": -0.49}}, {"reaction": "As_Si(+1) + P_C(+1) + 2 e⁻ → As_Si–P_C(0)", "binding_eV": {"HSE06": 0.72}}], "by_fermi_level_in_HSE06": [{"fermi_level": "the valence band's top", "reaction": "As_Si(+1) + P_C(+1) → As_Si–P_C(+2)", "binding_eV": {"HSE06": -0.52}}, {"fermi_level": "mid-gap", "reaction": "As_Si(+1) + P_C(+1) → As_Si–P_C(+2)", "binding_eV": {"HSE06": -0.52}}, {"fermi_level": "the conduction band's bottom", "reaction": "As_Si(+1) + P_C(+1) + 2 e⁻ → As_Si–P_C(0)", "binding_eV": {"HSE06": 0.72}}], "between_neutral_defects_in_HSE06": {"binding_eV": {"HSE06": 0.72}, "with_their_carriers_in_the_crystal": ["As_Si(+1)", "P_C(+1)"]}, "further_apart_in_r2SCAN": {"charge": 2, "about": "Some pairings beyond nearest neighbours, on the nearest pair's kinds of site, each relaxed once at its spin, with no search. A negative energy means that it's bound more strongly.", "pairings": [{"sites_apart_Å": 3.61, "energy_above_the_nearest_pair_eV": {"r2SCAN": -0.12}}]}}, "stable_charges_in_HSE06": [2, 0], "charge_transition_levels": [{"transition": "(+2/0)", "above_valence_band_eV": {"HSE06": 2.52, "r2SCAN": 2.08, "r2SCAN_in_the_large_cell": 2.07}, "below_conduction_band_in_HSE06_eV": 0.62}], "levels_of_metastable_charges_between": [{"transition": "(+2/+1)", "above_valence_band_eV": {"HSE06": 2.57, "r2SCAN": 2.09}, "below_conduction_band_in_HSE06_eV": 0.57}, {"transition": "(+1/0)", "above_valence_band_eV": {"HSE06": 2.47, "r2SCAN": 2.07}, "below_conduction_band_in_HSE06_eV": 0.67}], "parts_alone": {"As_Si": {"stable_charges_in_HSE06": [1], "charge_transition_levels": []}, "P_C": {"stable_charges_in_HSE06": [1], "charge_transition_levels": []}}, "states": [{"method": "HSE06, with r²SCAN's change to the finer mesh in its energy", "charge": 2, "stable_for_fermi_levels_eV": [0.0, 2.52], "net_spin_μB": 0, "structure": "One P lies on a 4-fold site of C, with 3 Si at 2.15 to 2.16 Å and 1 As at 2.18 Å. One As lies on a 4-fold site of Si, with 3 C at 1.90 to 1.91 Å and 1 P at 2.18 Å. Those two atoms are 2.18 Å apart.", "energy_eV": {"HSE06": -4724.75}, "of_which_Kumagai_Oba_correction_eV": 0.932, "nearest_atoms": ["P -0.89 -0.51 -0.38", "As 0.89 0.51 0.38", "C 2.33 -0.49 -0.34", "C 0.74 2.27 -0.34", "C 0.74 0.43 2.28", "Si -2.59 0.55 0.41", "Si -0.82 -2.52 0.41", "Si -0.82 -0.47 -2.54"], "next_state_found": {"method": "HSE06, with r²SCAN's change to the finer mesh in its energy", "higher_by_eV": {"HSE06": 0.03}, "net_spin_μB": 0, "structure": "One As lies on a 4-fold site of Si, with 3 C at 1.90 Å and 1 P at 2.19 Å. One P lies on a 4-fold site of C, with 3 Si at 2.15 Å and 1 As at 2.19 Å. Those two atoms are 2.19 Å apart."}}, {"method": "HSE06, with r²SCAN's change to the finer mesh in its energy", "charge": 1, "stable_for_fermi_levels_eV": null, "net_spin_μB": 1, "structure": "One P lies on a 4-fold site of C, with 3 Si at 2.15 to 2.16 Å and 1 As at 2.28 Å. One As lies 0.45 Å from a 4-fold site of Si, with 3 C at 1.91 to 1.92 Å and 1 P at 2.28 Å. Those two atoms are 2.28 Å apart. Its largest moments, in μB, are 0.24 on As.", "energy_eV": {"HSE06": -4722.177}, "of_which_Kumagai_Oba_correction_eV": 0.307}, {"method": "HSE06, with r²SCAN's change to the finer mesh in its energy", "charge": 0, "stable_for_fermi_levels_eV": [2.52, 3.14], "net_spin_μB": 0, "structure": "One P lies on a 4-fold site of C, with 3 Si at 2.14 to 2.15 Å and 1 As at 2.46 Å. One As lies 0.70 Å from a 4-fold site of Si, with 3 C at 1.93 Å, 1 P at 2.46 Å and 3 Si at 2.56 to 2.57 Å. Those two atoms are 2.46 Å apart.", "energy_eV": {"HSE06": -4719.711}, "of_which_Kumagai_Oba_correction_eV": 0, "nearest_atoms": ["P 0.00 -1.16 -0.41", "As 0.00 1.16 0.41", "C -1.66 1.44 -0.52", "C 0.00 0.47 2.21", "C 1.66 1.45 -0.52", "Si 1.71 -2.26 0.24", "Si -1.71 -2.26 0.24", "Si 0.00 -1.27 -2.56", "Si 0.00 2.32 2.69", "Si -1.52 3.20 0.19", "Si 1.53 3.21 0.19"], "next_state_found": {"method": "HSE06, with r²SCAN's change to the finer mesh in its energy", "higher_by_eV": {"HSE06": 0.05}, "net_spin_μB": 0, "structure": "One As lies 0.75 Å from a 4-fold site of Si, with 3 C at 1.93 Å, 1 P at 2.50 Å and 2 Si at 2.51 Å. One P lies on a 4-fold site of C, with 3 Si at 2.14 Å and 1 As at 2.50 Å. Those two atoms are 2.50 Å apart."}}], "search": {"charges_tried": [-2, -1, 0, 1, 2, 3, 4], "r2SCAN_relaxations_in_the_small_cell": 288, "r2SCAN_relaxations_in_the_main_cell": 25, "HSE06_relaxations": 12}, "host_crystal": {"lattice": "relaxed in r²SCAN", "primitive_cell_Å": ["3.0775 0.0000 0.0000", "-1.5388 2.6652 0.0000", "0.0000 0.0000 10.0765"], "atoms_Å": ["Si 0.0000 0.0000 10.0762", "Si 0.0000 0.0000 5.0380", "Si 0.0000 1.7768 2.5194", "Si 1.5388 0.8884 7.5577", "C 0.0000 0.0000 1.8885", "C 0.0000 0.0000 6.9268", "C 0.0000 1.7768 4.4143", "C 1.5388 0.8884 9.4526"], "static_permittivity_in_r2SCAN_xx_yy_zz": [9.7, 9.7, 10.4], "supercells": {"small": {"atoms": 96, "nearest_image_Å": 10.7}, "main": {"atoms": 160, "nearest_image_Å": 12.3, "matrix": [[0, 4, 0], [2, -1, -1], [-5, -2, 0]], "k_point": [0.188, 0.145, 0.25]}, "large": {"atoms": 320, "nearest_image_Å": 15.9}}}, "notes_on_the_results": {"notes_with_values_in_HSE06_unless_they_name_another_method": ["As_Si–P_C(+2) is metastable: in r²SCAN the same atoms are 0.22 eV lower as another defect, which isn't counted and wasn't itself searched. There: One As lies on a 4-fold site of C, with 1 P at 2.17 Å and 3 Si at 2.20 to 2.21 Å. One P lies on a 4-fold site of Si, with 3 C at 1.80 Å and 1 As at 2.17 Å. Those two atoms are 2.17 Å apart.", "As_Si–P_C(0) is metastable: in r²SCAN the same atoms are 0.49 eV lower as another defect, which isn't counted and wasn't itself searched. There: One P lies 0.71 Å from a 4-fold site of Si, with 3 C at 1.82 Å, 1 As at 2.41 Å and 3 Si at 2.52 to 2.54 Å. One As lies on a 4-fold site of C, with 3 Si at 2.19 to 2.21 Å and 1 P at 2.41 Å. Those two atoms are 2.41 Å apart."]}, "run_times": ["search of many r²SCAN relaxations, four at a time, in the small cell, 11 runs (96 atoms): 289 to 792 s each on 16 vCPUs (AMD EPYC).", "r²SCAN relaxation, in the main cell, 27 runs: 28 to 106 s each on 8 vCPUs (AMD EPYC, Intel Xeon).", "HSE06 band edges, in the primitive cell (8 atoms): 8 s on 32 vCPUs (AMD EPYC).", "r²SCAN band edges, in the primitive cell, 2 runs (8 atoms): 6 to 10 s each on 32 vCPUs (AMD EPYC).", "HSE06 relaxation, in the main cell, 13 runs: 5 to 10 s each on one H100.", "r²SCAN single point, in the main cell on 2×2×2 k-points, 18 runs: 35 to 90 s each on 16 vCPUs (AMD EPYC).", "r²SCAN single point, in the main cell, 8 runs: 21 to 49 s each on 8 vCPUs (AMD EPYC, Intel Xeon).", "r²SCAN relaxation, in the large cell: 31 s on 32 vCPUs (AMD EPYC).", "r²SCAN relaxation, in the large cell, 2 runs: 5 s each on one H100."]}